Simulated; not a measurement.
{"formula": "NbFeSb", "space_group": "F-43m", "property": "the elastic constants, and the bulk, shear and Young's moduli", "method": {"name": "small strains, starting from the crystal as relaxed in PBE+U (U = 3.5 eV on Fe)", "program": "our DFT code", "run_in": "PBE+U", "as_run": ["Our DFT code strained the relaxed crystal, in PBE+U."], "in_general": "The cell is strained slightly along each independent direction, its atoms are relaxed, and the elastic constants are read from the stresses, in the ground state's own method and magnetic order. The moduli are Hill's means for a dense polycrystal at 0 K. They say how a perfect crystal gives at first, and nothing of when it yields or breaks. Our DFT code, VASP or ABINIT gives the forces and stresses, and our own scripts fit the constants to them. Outside our DFT code they also relax the atoms, and they correct VASP's stress for its cutoff."}, "notes": ["Our DFT code strained the relaxed crystal, in PBE+U."], "values": {"bulk_modulus_in_GPa": 168, "shear_modulus_in_GPa": 82, "Young's_modulus_in_GPa": 212}, "structure": {"cell": {"a": 5.947}, "sites": [["Nb", "4a", 0, 0, 0], ["Fe", "4c", 0.25, 0.25, 0.25], ["Sb", "4b", 0.5, 0.5, 0.5]], "relaxed_in": "PBE+U (U = 3.5 eV on Fe)", "starting_structure": "a calculated one from the Materials Project"}, "notes_on_the_results": {"notes": ["Elastic constants in GPa (atoms relaxed under strains of about 1%): C₁₁ = 316, C₁₂ = 94.7, C₄₄ = 67.3.", "A polycrystal, by Hill's mean: bulk modulus 168 GPa, shear modulus 82.2 GPa, Young's modulus 212 GPa, Poisson's ratio 0.29."]}, "run_times": {"this_calculation": ["Our DFT code, PBE+U relaxation in a fixed cell for the elastic constants, 2 runs (3 atoms, 1,024 k-points, 3 steps): 14 to 15 s each on 4 vCPUs (AMD EPYC)."]}}